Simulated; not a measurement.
{"property": "hyperfine couplings of a paramagnetic defect, as ESR and ENDOR would see them", "host": "monoclinic HfO₂", "formula": "HfO2", "defect": "N on a site of O next to N on a site of O", "symbol": "N_O–N_O", "charge": 1, "spin_S": "1/2", "lies_on": "site 2 of O's 2 kinds (3 Hf at a mean 2.08 Å in the crystal) and site 2 of O's 2 kinds (3 Hf at a mean 2.08 Å in the crystal)", "method": "Every coupling is calculated by DFT, and not measured, in the plane-wave PAW program VASP 6.6.1 (a patched build), with the tensors as in Szász, Hornos, Marsman and Gali (Phys. Rev. B 88, 075202). Each is under its method's name: the screened hybrid HSE06; DD-PBE0, an unscreened hybrid with a share of 1/ε∞ = 0.22 of exact exchange (with ε∞ from r²SCAN in our DFT code); the meta-GGA r²SCAN; or the GGA PBEsol. With less exact exchange a trapped carrier tends to spread further. The cell has 144 sites, on r²SCAN's lattice from our DFT code, with the Γ point alone, a cutoff of 400 eV and the PAW files Hf_sv, N and O. The starting structure and the spin came from an earlier search over sites, shapes and spins, in r²SCAN and HSE06 in our DFT code. HSE06 relaxed it at that spin, aiming at forces under 0.05 eV/Å. Each method was then made self-consistent at that one structure and spin, from HSE06's orbitals. The contact term includes VASP's perturbative term for the core's polarisation at N and O, which VASP finds with a GGA's potential in every method. It leaves out the frozen core's polarisation at Hf. No quadrupole coupling is given for Hf, as the field gradient there depends too much on the PAW file or on spin–orbit coupling. The calculation is scalar-relativistic, with no spin–orbit coupling, and so has no g shift and no orbital term. It has no vibrations either. Nuclear spins, moments and abundances are from EasySpin's table, after Stone (IAEA INDC(NDS)-0658 and 0650).", "lab_check": "For nuclei other than transition-metal guests' own, the method passed its check against 73 measured couplings of 45 centres: HSE06's median error in a coupling's size was 7%, with 65 within 30%. DD-PBE0's was 7%, r²SCAN's 10% and PBEsol's 19%. HSE06's median error in 16 measured quadrupole couplings' sizes was 8%, and 58 of 71 centres had the point group of their source's model. Signs weren't checked, and many of the measured values were read from abstracts or from others' tables. Another 8 measured centres have no finished calculation.", "known_error": "In tests in HSE06 on a few centres, the largest coupling of the atom with the most spin changed by up to 7% in a cell twice as large (5 centres, in SiC, AlN, Si₃N₄ and HfO₂), by up to 3% with a higher cutoff and finer grids (9 centres), and by under 1% when relaxed further (10). In the first two of those tests, weaker couplings changed by up to 11% and 6%. All of those were at the Γ point. For five more centres in smaller cells of InGaZnO₄, In₂O₃ and ZnO, three of them at a mean-value point, the higher cutoff and finer grids changed none by over 4%. In narrower gaps the spin reaches further, and the errors are larger: for Se⁺ in Si, in PBEsol, 512 sites on a mesh changed the nearest Si's coupling by about 20%, and a weaker one by over a factor of two. Each PAW file was tested on a few small radicals or free ions, against all-electron X2C in PySCF in the same functional, with the coupling's operator by our own code. Each isotope below has VASP's error in a for the worst test with s-like spin, and for the worst with pure p or d spin, whose a comes from polarisation alone, where there was such a test. Those errors are percentages of the all-electron HSE06 value, and a positive one lies on the side away from zero. With p or d spin, much of r²SCAN's and PBEsol's difference from HSE06 in a is this error in the core's treatment, so b and the atoms' spins compare the functionals more fairly. The field gradients weren't tested in that way. Quadrupole couplings of B, Zn, Ga, Ge and In may be somewhat off. Searching 61 defects again, with three times the random moves, found a lower state at 7 of their 183 stable charges (4%).", "definitions": "Couplings are for H = S·A·I, with the state's whole spin S, and include the sign of the isotope's magnetic moment. The isotropic part a is the contact term. The axial part b is half of the dipolar principal value of largest size, so an axial tensor has a + 2b along its axis and a − b across it. At g = 2, 28.0 MHz splits a line by 1 mT. Vzz is the electric field gradient's principal value of largest size, and η is |Vxx − Vyy|/|Vzz|. In the methods other than HSE06, b and Vzz are from the principal values whose axes lie nearest to HSE06's. An atom's spin is the net spin, in electrons, of all the space that is nearer to it than to any other atom, so a vacancy's is shared among its neighbours. The parts by angular momentum are those within its PAW sphere, which misses much of a diffuse orbital and can take in some of a neighbour's. Places are in Å from the defect's middle. They and the axes are in the Cartesian frame of the primitive cell below. A small v is a vacancy.", "structure_in_HSE06": {"in_words": "One N lies 0.88 Å from a 3-fold site of O, with 1 N at 1.36 Å, 2 Hf at 2.10 to 2.19 Å and 3 O at 2.63 to 2.72 Å. One N lies 0.67 Å from a 3-fold site of O, with 1 N at 1.36 Å, 3 Hf at 2.19 to 2.20 Å and 4 O at 2.56 to 2.76 Å. Those two atoms are 1.36 Å apart.", "atoms_as_element_x_y_z_spin": ["N 0.09 0.23 -0.64 0.61", "N -0.09 -0.23 0.64 0.24", "Hf -1.24 -1.39 -0.81 0.00", "Hf 1.89 1.37 -1.15 0.01", "Hf 1.39 -1.70 1.32 0.04", "Hf -1.55 0.93 1.79 0.03", "O 0.57 -2.41 -0.53 0.02", "O 2.56 -0.15 0.17 0.01", "O -2.70 -0.17 0.19 0.00", "O 0.66 2.88 -0.52 0.02", "O 0.13 2.08 2.15 0.00", "O -2.11 -0.24 -2.44 0.00", "O -0.71 0.10 3.53 0.00"]}, "spin_on_all_atoms_by_element": {"HSE06": {"Hf": 0.07, "N": 0.85, "O": 0.08}, "DD-PBE0": {"Hf": 0.08, "N": 0.84, "O": 0.08}, "r²SCAN": {"Hf": 0.08, "N": 0.83, "O": 0.09}, "PBEsol": {"Hf": 0.1, "N": 0.79, "O": 0.11}}, "isotopes": {"¹⁴N": {"I": "1", "γ/2π_MHz/T": 3.078, "Q_barn": 0.02044, "natural_abundance_percent": 99.632, "tests_on_radicals": {"with s-like spin": {"all_electron_a_in_HSE06_MHz": 127, "VASP's_error_percent": {"HSE06": 2, "r²SCAN": 13, "PBEsol": 5}}, "with pure p spin": {"all_electron_a_in_HSE06_MHz": 26.2, "VASP's_error_percent": {"HSE06": 6, "r²SCAN": 67, "PBEsol": 22}}, "VASP's_error_in_b_in_HSE06_percent": 3}}, "¹⁷⁷Hf": {"I": "7/2", "γ/2π_MHz/T": 1.728, "Q_barn": 3.37, "natural_abundance_percent": 18.6, "tests_on_radicals": {"with pure d spin": "none", "with s-like spin": {"all_electron_a_in_HSE06_MHz": 511, "VASP's_error_percent": {"HSE06": 10, "r²SCAN": 10, "PBEsol": 12}}, "VASP's_error_in_b_in_HSE06_percent": -7}}, "¹⁷O": {"I": "5/2", "γ/2π_MHz/T": -5.774, "Q_barn": -0.0256, "natural_abundance_percent": 0.038, "tests_on_radicals": {"with s-like spin": {"all_electron_a_in_HSE06_MHz": -275, "VASP's_error_percent": {"HSE06": 3, "r²SCAN": 15, "PBEsol": 6}}, "with pure p spin": {"all_electron_a_in_HSE06_MHz": -58.8, "VASP's_error_percent": {"HSE06": 5, "r²SCAN": 69, "PBEsol": 19}}, "VASP's_error_in_b_in_HSE06_percent": 2}}}, "about_the_shells": "No symmetry was imposed on the runs. The approximate point group has those of the crystal's operations that keep the nearby atoms within 0.07 Å (0.2 Å in a flexible network, if its bonds match), and the main spins and their couplings within 15%, in HSE06 or on a mesh if one was run. Spins and tensors are averaged over it, since the supercell and its k-point often have less symmetry than the defect. Where they split like nuclei by more than that, the group found is too low. A shell is the nuclei of one element that lie about as far from the defect's middle and whose principal values match within about 5% of the largest, by symmetry or by chance. Its values are their mean, and its place, neighbours and axis are those of one of them. Only the defect's own atoms, those with the most spin and the most strongly coupled are given, and none that lies nearly as close to the defect's image in the next cell. The values are for one frozen structure, whose spin can be gathered on fewer atoms than ESR finds. A real centre that hops or tunnels between like distortions shows their average, and one on another of the host's sites may differ.", "approximate_point_group": "C1", "shells": [{"nucleus": "¹⁴N", "count": 1, "role": "the defect's own and the one with the most spin in HSE06", "place_Å": "0.09 0.23 -0.64", "neighbours": "1 N at 1.36 Å and 2 Hf at 2.10 to 2.19 Å", "spin_on_each_atom": {"HSE06": 0.607, "DD-PBE0": 0.6, "r²SCAN": 0.596, "PBEsol": 0.537}, "spin_in_its_sphere_in_HSE06": {"s": 0.016, "p": 0.394}, "isotropic_a_MHz": {"HSE06": 25.5, "DD-PBE0": 24.1, "r²SCAN": 42.7, "PBEsol": 15.3}, "core's_part_of_a_in_HSE06_MHz": -30.5, "axial_b_MHz": {"HSE06": 30.5, "DD-PBE0": 30.2, "r²SCAN": 30.7, "PBEsol": 26.4}, "principal_values_in_HSE06_MHz": [86.5, -5.83, -4.18], "axis_of_b_in_HSE06": "-0.64 0.76 0.13", "quadrupole_coupling_eQVzz/h_MHz": {"HSE06": -4.5, "DD-PBE0": -4.49, "r²SCAN": -4.55, "PBEsol": -4.21}, "η_in_HSE06": 0.2}, {"nucleus": "¹⁴N", "count": 1, "role": "the defect's own", "place_Å": "-0.09 -0.23 0.64", "from_the_nearest_atom_with_the_most_spin_Å": 1.36, "neighbours": "1 N at 1.36 Å and 3 Hf at 2.19 to 2.20 Å", "spin_on_each_atom": {"HSE06": 0.24, "DD-PBE0": 0.242, "r²SCAN": 0.238, "PBEsol": 0.254}, "spin_in_its_sphere_in_HSE06": {"s": 0.004, "p": 0.15}, "isotropic_a_MHz": {"HSE06": 3.69, "DD-PBE0": 3.24, "r²SCAN": 10.7, "PBEsol": 2.21}, "core's_part_of_a_in_HSE06_MHz": -12.1, "axial_b_MHz": {"HSE06": 12.7, "DD-PBE0": 12.8, "r²SCAN": 12.6, "PBEsol": 12.8}, "principal_values_in_HSE06_MHz": [29.1, -9.3, -8.78], "axis_of_b_in_HSE06": "-0.62 0.77 0.17", "quadrupole_coupling_eQVzz/h_MHz": {"HSE06": 3.65, "DD-PBE0": 3.63, "r²SCAN": 3.74, "PBEsol": 3.31}, "η_in_HSE06": 0.9}, {"nucleus": "¹⁷⁷Hf", "count": 1, "place_Å": "-1.55 0.93 1.80", "from_the_nearest_atom_with_the_most_spin_Å": 3.01, "neighbours": "6 O at 2.06 to 2.27 Å and 1 N at 2.20 Å", "spin_on_each_atom": {"HSE06": 0.031, "DD-PBE0": 0.031, "r²SCAN": 0.032, "PBEsol": 0.034}, "spin_in_its_sphere_in_HSE06": {"s": 0.002, "p": 0.003, "d": 0.027}, "isotropic_a_MHz": {"HSE06": 88.5, "DD-PBE0": 89.3, "r²SCAN": 87.8, "PBEsol": 90.9}, "axial_b_MHz": {"HSE06": 5.69, "DD-PBE0": 5.77, "r²SCAN": 5.33, "PBEsol": 6.22}, "principal_values_in_HSE06_MHz": [99.9, 83.0, 82.7], "axis_of_b_in_HSE06": "0.63 -0.59 -0.50"}, {"nucleus": "¹⁷⁷Hf", "count": 1, "place_Å": "1.39 -1.70 1.32", "from_the_nearest_atom_with_the_most_spin_Å": 3.04, "neighbours": "6 O at 2.04 to 2.26 Å and 1 N at 2.19 Å", "spin_on_each_atom": {"HSE06": 0.036, "DD-PBE0": 0.036, "r²SCAN": 0.037, "PBEsol": 0.039}, "spin_in_its_sphere_in_HSE06": {"s": 0.002, "p": 0.004, "d": 0.031}, "isotropic_a_MHz": {"HSE06": 81.9, "DD-PBE0": 82.2, "r²SCAN": 81.0, "PBEsol": 81.0}, "axial_b_MHz": {"HSE06": 6.31, "DD-PBE0": 6.4, "r²SCAN": 6.01, "PBEsol": 6.84}, "principal_values_in_HSE06_MHz": [94.5, 76.1, 75.0], "axis_of_b_in_HSE06": "0.69 -0.67 0.28"}, {"nucleus": "¹⁷O", "count": 1, "place_Å": "0.66 2.88 -0.52", "from_the_nearest_atom_with_the_most_spin_Å": 2.72, "neighbours": "3 Hf at 2.05 to 2.11 Å", "spin_on_each_atom": {"HSE06": 0.019, "DD-PBE0": 0.019, "r²SCAN": 0.021, "PBEsol": 0.024}, "spin_in_its_sphere_in_HSE06": {"s": 0.001, "p": 0.015}, "isotropic_a_MHz": {"HSE06": -6.67, "DD-PBE0": -6.56, "r²SCAN": -7.88, "PBEsol": -5.9}, "core's_part_of_a_in_HSE06_MHz": 2.53, "axial_b_MHz": {"HSE06": -3.33, "DD-PBE0": -3.37, "r²SCAN": -3.74, "PBEsol": -3.89}, "principal_values_in_HSE06_MHz": [-13.3, -3.36, -3.32], "axis_of_b_in_HSE06": "0.43 0.90 -0.04", "quadrupole_coupling_eQVzz/h_MHz": {"HSE06": -0.89, "DD-PBE0": -0.86, "r²SCAN": -0.73, "PBEsol": -0.67}, "η_in_HSE06": 0.63}, {"nucleus": "¹⁷⁷Hf", "count": 1, "place_Å": "-1.24 -1.39 -0.81", "from_the_nearest_atom_with_the_most_spin_Å": 2.1, "neighbours": "5 O at 2.09 to 2.17 Å and 2 N at 2.10 to 2.19 Å", "spin_on_each_atom": {"HSE06": 0.0, "DD-PBE0": 0.0, "r²SCAN": -0.001, "PBEsol": 0.005}, "spin_in_its_sphere_in_HSE06": {"d": -0.004}, "isotropic_a_MHz": {"HSE06": -10.4, "DD-PBE0": -10.1, "r²SCAN": -11.3, "PBEsol": -7.8}, "axial_b_MHz": {"HSE06": 1.58, "DD-PBE0": 1.59, "r²SCAN": 1.53, "PBEsol": 1.7}, "principal_values_in_HSE06_MHz": [-12.3, -11.6, -7.22], "axis_of_b_in_HSE06": "-0.68 0.12 0.72"}, {"nucleus": "¹⁷⁷Hf", "count": 1, "place_Å": "1.89 1.37 -1.15", "from_the_nearest_atom_with_the_most_spin_Å": 2.19, "neighbours": "6 O at 2.05 to 2.25 Å and 1 N at 2.19 Å", "spin_on_each_atom": {"HSE06": 0.005, "DD-PBE0": 0.006, "r²SCAN": 0.005, "PBEsol": 0.01}, "spin_in_its_sphere_in_HSE06": {"d": 0.002}, "isotropic_a_MHz": {"HSE06": -10.6, "DD-PBE0": -10.1, "r²SCAN": -12.8, "PBEsol": -7.04}, "axial_b_MHz": {"HSE06": 0.76, "DD-PBE0": 0.76, "r²SCAN": 0.69, "PBEsol": 0.79}, "principal_values_in_HSE06_MHz": [-11.9, -10.8, -9.05], "axis_of_b_in_HSE06": "0.16 0.94 0.29"}, {"nucleus": "¹⁷O", "count": 1, "place_Å": "-2.61 2.42 3.00", "from_the_nearest_atom_with_the_most_spin_Å": 5.03, "neighbours": "4 Hf at 2.15 to 2.26 Å", "spin_on_each_atom": {"HSE06": 0.007, "DD-PBE0": 0.007, "r²SCAN": 0.008, "PBEsol": 0.01}, "spin_in_its_sphere_in_HSE06": {"s": 0.001, "p": 0.005}, "isotropic_a_MHz": {"HSE06": -5.57, "DD-PBE0": -5.61, "r²SCAN": -6.32, "PBEsol": -6.41}, "core's_part_of_a_in_HSE06_MHz": 0.82, "axial_b_MHz": {"HSE06": -1.14, "DD-PBE0": -1.16, "r²SCAN": -1.27, "PBEsol": -1.48}, "principal_values_in_HSE06_MHz": [-7.84, -4.47, -4.4], "axis_of_b_in_HSE06": "-0.40 0.74 0.55", "quadrupole_coupling_eQVzz/h_MHz": {"HSE06": -0.84, "DD-PBE0": -0.84, "r²SCAN": -0.83, "PBEsol": -0.84}, "η_in_HSE06": 0.16}], "agreement_between_methods": {"about": "Each is against HSE06. The overlap is 1 − Σ|s − s′|/Σ(|s| + |s′|) over all atoms, and is 1 where their spins are the same. The counts and the mean are over the shells above that have a principal value of 5 MHz or more in HSE06, and the mean is of the changes' sizes, in the principal value whose axis lies nearest to that of HSE06's largest. DD-PBE0 has nearly HSE06's share of exact exchange in this host, so their agreement is little test.", "DD-PBE0": {"overlap_of_the_atoms'_spins": 0.99, "shells_with_the_same_sign_of_a": "8 of 8", "same_strongest_shell": true, "mean_change_in_the_largest_principal_value_percent": 2}, "r²SCAN": {"overlap_of_the_atoms'_spins": 0.99, "shells_with_the_same_sign_of_a": "8 of 8", "same_strongest_shell": false, "mean_change_in_the_largest_principal_value_percent": 13}, "PBEsol": {"overlap_of_the_atoms'_spins": 0.93, "shells_with_the_same_sign_of_a": "8 of 8", "same_strongest_shell": true, "mean_change_in_the_largest_principal_value_percent": 13}}, "host_crystal": {"space_group": "P2_1/c", "primitive_cell_Å": ["5.1136 0.0000 -0.0068", "0.0000 5.1816 0.0000", "-0.8647 0.0000 5.2237"], "supercell_matrix": [[-1, 2, -1], [1, 2, 1], [2, -1, -1]], "nearest_image_Å": 12.4}, "run_times": ["a rough start in PBEsol or PBEsol+U, an HSE06 relaxation, and the couplings in HSE06 and then in the three other methods, in VASP (144 atoms): 13,304 s on 16 vCPUs (AMD EPYC)."]}